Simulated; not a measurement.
{"formula": "K8TiP4", "space_group": "Fd-3m", "property": "relaxed structure and formation energy", "method": {"name": "r²SCAN+rVV10", "program": "dft"}, "notes": ["A learned potential took the relaxation's first steps, and DFT finished it. No distortion of lower symmetry was looked for, except any that an order of spins or orbitals brings, so the crystal may be unstable against one.", "The hull is built from a list of measured and predicted phases of these elements, in the same method. Most of those were relaxed by a learned potential and then loosely by DFT, which in a few left the potential's cell as it was.", "In our tests the cohesive energies of 22 transition metals missed by 0.4 eV per atom on average, and a compound carries its elements' errors in proportion.", "A label such as K1 counts that element's sites, in the structure's order.", "Our list of phases has no other structure of this formula, so none was compared."], "caution": "Some of these results are doubtful; see the notes after them.", "structure": {"origin_choice": 2, "cell": {"a": 14.887}, "sites": [["K", "16c", 0, 0, 0], ["K", "48f", 0.4023, 0.125, 0.125], ["Ti", "8a", 0.125, 0.125, 0.125], ["P", "32e", 0.2208, 0.2208, 0.2208]], "relaxed_in": "r²SCAN+rVV10", "before_relaxation": {"source": "a guess, made by putting other elements into another crystal's structure, and relaxing or resizing it with learned potentials", "space_group": "Fd-3m", "origin_choice": 2, "cell": {"a": 14.951}, "sites": [["K", "16c", 0, 0, 0], ["K", "48f", 0.4039, 0.125, 0.125], ["Ti", "8a", 0.125, 0.125, 0.125], ["P", "32e", 0.2208, 0.2208, 0.2208]]}}, "values": {"formation_energy_eV_per_atom": -0.577, "energy_above_hull_meV_per_atom": 0, "cohesive_energy_eV_per_atom": 2.61, "band_gap_eV": 0.81, "gap_is_direct": true, "least_direct_gap_eV": 0.81, "density_g_per_cm3": 1.95, "volume_Å3_per_atom": 31.72, "magnetic_order": "none", "dimensions_of_bonding": 3, "is_polar": false, "nearest_neighbours_Å": {"Ti–P": 2.47, "K–Ti": 3.22, "K–P": 3.34}, "neighbours": {"K1": "2 Ti at 3.22 Å, 6 P at 3.34 Å and 6 K at 3.47 Å", "K2": "4 P (2 at 3.37 and 2 at 3.40 Å) and 2 K at 3.47 Å [KP₄, with angles of 74, 104 and 145°]", "Ti": "4 P at 2.47 Å and 4 K at 3.22 Å [TiP₄ tetrahedron]", "P": "1 Ti at 2.47 Å and 9 K (3 at 3.34, 3 at 3.37 and 3 at 3.40 Å)"}, "lowest_mixture_of_other_formulas": [{"formula": "K3P", "space_group": "P6_3/mmc", "share_of_atoms": 0.615, "formation_energy_eV_per_atom": -0.36, "structure_is_from": "the Materials Project"}, {"formula": "K2TiP2", "space_group": "Ibam", "share_of_atoms": 0.385, "formation_energy_eV_per_atom": -0.817, "structure_is_from": "Alexandria"}], "energy_above_that_mixture_meV_per_atom": -41}, "notes_on_the_results": {"notes": ["The formation energy is relative to bcc K, ω-Ti (lower in r²SCAN+rVV10 than its usual form) and black P (measured enthalpies usually start from red P or else from white P, which lies higher).", "The relaxed crystal is itself among the listed phases, one built by analogy with a form of Na₈TiAs₄.", "No moments survive from a start with parallel spins.", "The band gap is direct, at Γ.", "At its size, the gap in r²SCAN+rVV10 is typically 20 to 40% too narrow, by our tests, and can be under half the real one."], "on_the_method": {"known_error": "On compounds with a large volume per atom in our tests, it missed measured formation enthalpies by 0.06 eV per atom and volumes by 1.7% on average. Its competing phases and elements may have used any of our builds. Put on one zero, their energies agreed within 0.13 meV per atom in nine of ten, but about one magnetic run in fifty ended in another state."}}, "run_times": {"relaxation_and_ground_state": ["The learned potential PET-MAD, first guess at the structure, which DFT may not use (26 atoms): 7 s on 4 vCPUs (AMD EPYC).", "r²SCAN+rVV10 single point (26 atoms, 16 k-points, spin-polarised): 44 s on 4 vCPUs (Intel Xeon).", "r²SCAN+rVV10 single point (26 atoms, 4×4×4 k-mesh): 10 s on 16 vCPUs (Intel Xeon).", "r²SCAN+rVV10 relaxation (26 atoms, 3×3×3 k-mesh, 5 steps): 19 s on 16 vCPUs (Intel Xeon).", "r²SCAN+rVV10 single point with band energies (26 atoms, 3×3×3 k-mesh, bands at 22 k-points): 20 s on 16 vCPUs (Intel Xeon).", "r²SCAN+rVV10 single point with band energies (26 atoms, 3×3×3 k-mesh, bands at 2 k-points): 33 s on 4 vCPUs (Intel Xeon).", "Together these used 19 vCPU-minutes."]}}